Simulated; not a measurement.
{"formula": "Be2B", "space_group": "Fm-3m", "property": "relaxed structure and ground state", "method": {"name": "revPBE+D3", "program": "dft", "in_general": "The crystal is relaxed with density functional theory in a plane-wave PAW code, using revPBE+D3, with spin. That is revPBE, a GGA functional, with the D3(BJ) correction for dispersion forces. DFT starts from a learned potential's guess (PET-MAD or PET-OMat) where that lies near the starting structure, and from the starting structure too where the guess goes far. A few collinear magnetic orders are tried wherever a moment survives, and the relaxation keeps the starting symmetry unless such an order lowers it. All this is at 0 K, for perfectly ordered crystals, without zero-point energy, spin–orbit coupling or a Hubbard U."}, "values": {"volume_Å3_per_atom": 7.43, "density_g_per_cm3": 2.15, "formation_energy_eV_per_atom": 0.075, "band_gap_eV": 0.0, "magnetic_order": "none"}, "structure": {"cell": {"a": 4.467}, "sites": [["Be", "8c", 0.25, 0.25, 0.25], ["B", "4a", 0, 0, 0]], "relaxed_in": "revPBE+D3", "starting_structure": "a measured one from the Crystallography Open Database", "before_relaxation": {"space_group": "Fm-3m", "cell": {"a": 4.67}, "sites": [["Be", "8c", 0.25, 0.25, 0.25], ["B", "4a", 0, 0, 0]]}}, "measured": ["Measured at an unlisted temperature: a = 4.670 Å (Wyckoff, Crystal Structures, volume 1, 1963; COD 9009052). The relaxed volume is 12.5% smaller."], "notes_on_the_results": {"notes": ["Relaxed Be₂B: space group Fm-3m, 3 atoms in the primitive cell, 7.43 Å³ per atom, 2.15 g/cm³", "Neighbours: Be has 4 B at 1.93 Å and 6 Be at 2.23 Å [BeB₄ tetrahedron]. B has 8 Be at 1.93 Å [BBe₈ cube].", "Formation energy: 0.075 eV per atom, from hcp Be (space group P6_3/mmc) and α-rhombohedral B (space group R-3m).", "Magnetism: no moments survive from a start with parallel spins.", "Band gap (revPBE+D3): none, so it is a metal. The density of states at the Fermi level, averaged over about 0.1 eV, is 0.24 per eV per atom."]}, "run_times": {"this_calculation": ["revPBE+D3 single point, 3 runs (3 atoms): from 1 s (7×7×7 k-mesh, spin-polarised) to 1 s (11×11×11 k-mesh, light settings) on 4 vCPUs, summing to 3 s.", "revPBE+D3 relaxation, 2 runs (3 atoms): 3 s (12×12×12 k-mesh, 5 steps) and 6 s (21×21×21 k-mesh, 4 steps) on 4 vCPUs (Intel Xeon).", "revPBE+D3 single point with band energies (3 atoms, 2,000 k-points, bands at 298 k-points): 1 s on 4 vCPUs (AMD EPYC).", "s-dftd3, D3 dispersion energies at several volumes (3 atoms): 1 s on 4 vCPUs (AMD EPYC).", "Together these used 56 vCPU-seconds."]}}